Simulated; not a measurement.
{"series": "Ions by the loss of O from MO2I2, in the gas", "what_changes": "the central atom, M", "about": "These values are gathered from the members' own records, and the series may have further members that aren't given here. A pair of members is compared in the methods that have both. The methods disagree on it if two put it in opposite orders, each by more than any stated margin, and it's otherwise too close to tell if one is within that margin. Signs are counted likewise. A percentage is null where the mean size is within the margin. Agreement between methods doesn't show that they're right.", "quantities": [{"quantity": "the threshold at 0 K of dissociative attachment, with the electron on what is lost, in eV", "methods_and_checks": ["A threshold is the least energy that an electron has to bring for the parts at rest, with no barrier or resonance calculated, and a negative one means that the step gives out energy. Single points in PySCF, in a triple-zeta basis with diffuse functions (quadruple zeta for CCSD(T)), on ωB97X-D3(BJ) structures, with a shared spin–orbit shift and, unless the value is vertical, zero-point energy. A member may never have been made. Each ion has the lowest form that any start reached. Other isomers weren't searched for, and may lie lower. Thresholds of attachment aren't checked against measurements."], "members": [{"member": "e⁻ + CrO2I2 → CrOI2 + O⁻", "note": "ωB97M-V is 1.23 eV from CCSD(T) for this value, so the main value is unsure. CCSD(T) is unsure, since its triples move it by 1.68 eV for this value. Its own record has more doubts.", "ωB97M-V": 2.07, "PBE0-D3(BJ)": 2.36, "r²SCAN-D4": 3.33, "B2GP-PLYP-D3(BJ)": 4.8, "CCSD(T)": 3.3}, {"member": "e⁻ + MoO2I2 → MoOI2 + O⁻", "note": "ωB97M-V is 0.53 eV from CCSD(T) for this value, so the main value is unsure. CCSD(T) is unsure, since its triples move it by 0.70 eV for this value.", "ωB97M-V": 4.2, "PBE0-D3(BJ)": 4.43, "r²SCAN-D4": 4.85, "B2GP-PLYP-D3(BJ)": 5.05, "CCSD(T)": 4.73}, {"member": "e⁻ + WO2I2 → WOI2 + O⁻", "note": "ωB97M-V is 0.35 eV from CCSD(T) for this value, so the main value is unsure.", "ωB97M-V": 5.28, "PBE0-D3(BJ)": 5.46, "r²SCAN-D4": 5.76, "B2GP-PLYP-D3(BJ)": 5.92, "CCSD(T)": 5.63}, {"member": "e⁻ + RuO2I2 → RuOI2 + O⁻", "note": "The methods disagree on the spin of RuOI2: the triplet is lower in r²SCAN-D4, by up to 0.02 eV. The relaxed RuOI2 is taken as the singlet in every method. ωB97M-V is 0.53 eV from CCSD(T) for this value, so the main value is unsure. Its own record has more doubts.", "ωB97M-V": 2.34, "PBE0-D3(BJ)": 2.6, "r²SCAN-D4": 3.05, "B2GP-PLYP-D3(BJ)": 3.19, "CCSD(T)": 2.87}, {"member": "e⁻ + IrO2I2 → IrOI2 + O⁻", "note": "In the reference determinant of B2GP-PLYP-D3(BJ), IrO2I2 is a mixture of spins (⟨S²⟩ is 1.01, against 0.75 for a pure doublet), which makes B2GP-PLYP-D3(BJ) less sure.", "ωB97M-V": 1.76, "PBE0-D3(BJ)": 2.01, "r²SCAN-D4": 2.38, "B2GP-PLYP-D3(BJ)": 2.02, "CCSD(T)": 2.07}, {"member": "e⁻ + SO2I2 → SOI2 + O⁻", "ωB97M-V": 2.52, "PBE0-D3(BJ)": 2.6, "r²SCAN-D4": 2.58, "B2GP-PLYP-D3(BJ)": 2.53, "CCSD(T)": 2.56}], "agreement": {"margin": 0.05, "all methods": {"on_each_member's_sign": {"agree": 6, "disagree": 0}, "on_each_pair's_order": {"agree": 12, "disagree": 3}}, "PBE0-D3(BJ) against ωB97M-V": {"on_each_member's_sign": {"agree": 6, "disagree": 0}, "on_each_pair's_order": {"agree": 14, "disagree": 0, "too_close_to_tell": 1}, "mean_difference": 0.215, "mean_absolute_difference_as_percent_of_the_mean_size": 7.1, "mean_absolute_difference_in_changes_between_members_as_percent_of_their_mean_size": 5.4}, "r²SCAN-D4 against ωB97M-V": {"on_each_member's_sign": {"agree": 6, "disagree": 0}, "on_each_pair's_order": {"agree": 12, "disagree": 3}, "mean_difference": 0.63, "mean_absolute_difference_as_percent_of_the_mean_size": 20.8, "mean_absolute_difference_in_changes_between_members_as_percent_of_their_mean_size": 27.8}, "B2GP-PLYP-D3(BJ) against ωB97M-V": {"on_each_member's_sign": {"agree": 6, "disagree": 0}, "on_each_pair's_order": {"agree": 12, "disagree": 3}, "mean_difference": 0.89, "mean_absolute_difference_as_percent_of_the_mean_size": 29.4, "mean_absolute_difference_in_changes_between_members_as_percent_of_their_mean_size": 64.5}, "CCSD(T) against ωB97M-V": {"on_each_member's_sign": {"agree": 6, "disagree": 0}, "on_each_pair's_order": {"agree": 12, "disagree": 3}, "mean_difference": 0.498, "mean_absolute_difference_as_percent_of_the_mean_size": 16.5, "mean_absolute_difference_in_changes_between_members_as_percent_of_their_mean_size": 28.1}}}, {"quantity": "the threshold at 0 K of dissociative ionisation, in eV", "methods_and_checks": ["A threshold is the least energy that an electron has to bring for the parts at rest, with no barrier or resonance calculated, and a negative one means that the step gives out energy. Single points in PySCF, in a triple-zeta basis with diffuse functions (quadruple zeta for CCSD(T)), on ωB97X-D3(BJ) structures, with a shared spin–orbit shift and, unless the value is vertical, zero-point energy. A member may never have been made. Each ion has the lowest form that any start reached. Other isomers weren't searched for, and may lie lower. The check that follows covers only the members that are marked as within it. On 16 measured thresholds of dissociative ionisation (of halomethanes, three hydrides and three carbonyls), ωB97M-V is off by a mean of 0.25 eV (2.1%), which passes the limit of 3% that was set beforehand, as do its trends."], "members": [{"member": "e⁻ + CrO2I2 → CrOI2⁺ + O + 2 e⁻", "note": "The methods disagree on the spin of CrOI2⁺: the quartet is lower in ωB97M-V, by up to 0.05 eV. The relaxed CrOI2⁺ is taken as the doublet in every method. ωB97M-V is 0.98 eV from CCSD(T) for this value, so the main value is unsure. Its own record has more doubts.", "ωB97M-V": 12.99, "PBE0-D3(BJ)": 12.94, "r²SCAN-D4": 13.73, "B2GP-PLYP-D3(BJ)": 15.65, "CCSD(T)": 13.97}, {"member": "e⁻ + MoO2I2 → MoOI2⁺ + O + 2 e⁻", "ωB97M-V": 14.52, "PBE0-D3(BJ)": 14.4, "r²SCAN-D4": 14.72, "B2GP-PLYP-D3(BJ)": 14.7, "CCSD(T)": 14.66}, {"member": "e⁻ + WO2I2 → WOI2⁺ + O + 2 e⁻", "ωB97M-V": 15.15, "PBE0-D3(BJ)": 15.03, "r²SCAN-D4": 15.29, "B2GP-PLYP-D3(BJ)": 15.26, "CCSD(T)": 15.16}, {"member": "e⁻ + RuO2I2 → RuOI2⁺ + O + 2 e⁻", "ωB97M-V": 12.87, "PBE0-D3(BJ)": 12.75, "r²SCAN-D4": 13.07, "B2GP-PLYP-D3(BJ)": 13.13, "CCSD(T)": 13.05}, {"member": "e⁻ + IrO2I2 → IrOI2⁺ + O + 2 e⁻", "note": "In the reference determinant of B2GP-PLYP-D3(BJ), IrO2I2 is a mixture of spins (⟨S²⟩ is 1.01, against 0.75 for a pure doublet), which makes B2GP-PLYP-D3(BJ) less sure. The triplet of IrOI2⁺ lies too close to its singlet to be sure of its spin.", "ωB97M-V": 12.3, "PBE0-D3(BJ)": 12.17, "r²SCAN-D4": 12.44, "B2GP-PLYP-D3(BJ)": 11.87, "CCSD(T)": 12.12}, {"member": "e⁻ + SO2I2 → SOI2⁺ (rearranged) + O + 2 e⁻", "note": "SOI2⁺ has 1 new I–I contact at a bonding distance (3.04 Å). So this value isn't comparable with an intact ion's.", "ωB97M-V": 13.31, "PBE0-D3(BJ)": 13.14, "r²SCAN-D4": 13.21, "B2GP-PLYP-D3(BJ)": 13.08, "CCSD(T)": 13.21}], "agreement": {"margin": 0.05, "all methods": {"on_each_member's_sign": {"agree": 6, "disagree": 0}, "on_each_pair's_order": {"agree": 11, "disagree": 3, "too_close_to_tell": 1}}, "PBE0-D3(BJ) against ωB97M-V": {"on_each_member's_sign": {"agree": 6, "disagree": 0}, "on_each_pair's_order": {"agree": 15, "disagree": 0}, "mean_difference": -0.118, "mean_absolute_difference_as_percent_of_the_mean_size": 0.9, "mean_absolute_difference_in_changes_between_members_as_percent_of_their_mean_size": 3.2}, "r²SCAN-D4 against ωB97M-V": {"on_each_member's_sign": {"agree": 6, "disagree": 0}, "on_each_pair's_order": {"agree": 14, "disagree": 1}, "mean_difference": 0.22, "mean_absolute_difference_as_percent_of_the_mean_size": 1.9, "mean_absolute_difference_in_changes_between_members_as_percent_of_their_mean_size": 22.7}, "B2GP-PLYP-D3(BJ) against ωB97M-V": {"on_each_member's_sign": {"agree": 6, "disagree": 0}, "on_each_pair's_order": {"agree": 11, "disagree": 3, "too_close_to_tell": 1}, "mean_difference": 0.425, "mean_absolute_difference_as_percent_of_the_mean_size": 4.8, "mean_absolute_difference_in_changes_between_members_as_percent_of_their_mean_size": 87.0}, "CCSD(T) against ωB97M-V": {"on_each_member's_sign": {"agree": 6, "disagree": 0}, "on_each_pair's_order": {"agree": 14, "disagree": 1}, "mean_difference": 0.172, "mean_absolute_difference_as_percent_of_the_mean_size": 2.0, "mean_absolute_difference_in_changes_between_members_as_percent_of_their_mean_size": 34.7}}}, {"quantity": "the threshold at 0 K of dissociative attachment, with the electron on what remains, in eV", "methods_and_checks": ["A threshold is the least energy that an electron has to bring for the parts at rest, with no barrier or resonance calculated, and a negative one means that the step gives out energy. Single points in PySCF, in a triple-zeta basis with diffuse functions (quadruple zeta for CCSD(T)), on ωB97X-D3(BJ) structures, with a shared spin–orbit shift and, unless the value is vertical, zero-point energy. A member may never have been made. Each ion has the lowest form that any start reached. Other isomers weren't searched for, and may lie lower. Thresholds of attachment aren't checked against measurements."], "members": [{"member": "e⁻ + CrO2I2 → CrOI2⁻ + O", "note": "ωB97M-V is 1.50 eV from CCSD(T) for this value, so the main value is unsure. CCSD(T) is unsure, since its triples move it by 2.37 eV for this value. Its own record has more doubts.", "ωB97M-V": 0.16, "PBE0-D3(BJ)": 0.57, "r²SCAN-D4": 1.97, "B2GP-PLYP-D3(BJ)": 3.34, "CCSD(T)": 1.66}, {"member": "e⁻ + MoO2I2 → MoOI2⁻ + O", "note": "ωB97M-V is 0.58 eV from CCSD(T) for this value, so the main value is unsure. CCSD(T) is unsure, since its triples move it by 0.88 eV for this value.", "ωB97M-V": 3.18, "PBE0-D3(BJ)": 3.61, "r²SCAN-D4": 4.24, "B2GP-PLYP-D3(BJ)": 4.17, "CCSD(T)": 3.76}, {"member": "e⁻ + WO2I2 → WOI2⁻ + O", "note": "CCSD(T) is unsure, since its triples move it by 0.61 eV for this value.", "ωB97M-V": 4.57, "PBE0-D3(BJ)": 4.87, "r²SCAN-D4": 5.33, "B2GP-PLYP-D3(BJ)": 5.24, "CCSD(T)": 4.87}, {"member": "e⁻ + RuO2I2 → RuOI2⁻ + O", "note": "ωB97M-V is 0.73 eV from CCSD(T) for this value, so the main value is unsure. CCSD(T) is unsure, since its triples move it by 1.09 eV for this value.", "ωB97M-V": 0.5, "PBE0-D3(BJ)": 0.89, "r²SCAN-D4": 1.65, "B2GP-PLYP-D3(BJ)": 1.74, "CCSD(T)": 1.23}, {"member": "e⁻ + IrO2I2 → IrOI2⁻ + O", "note": "ωB97M-V is 0.43 eV from CCSD(T) for this value, so the main value is unsure. CCSD(T) is unsure, since its triples move it by 0.87 eV for this value. Its own record has more doubts.", "ωB97M-V": 0.2, "PBE0-D3(BJ)": 0.55, "r²SCAN-D4": 1.16, "B2GP-PLYP-D3(BJ)": 0.69, "CCSD(T)": 0.63}, {"member": "e⁻ + SO2I2 → SOI2⁻ + O", "ωB97M-V": 1.15, "PBE0-D3(BJ)": 1.06, "r²SCAN-D4": 1.08, "B2GP-PLYP-D3(BJ)": 1.07, "CCSD(T)": 1.2}], "agreement": {"margin": 0.05, "all methods": {"on_each_member's_sign": {"agree": 6, "disagree": 0}, "on_each_pair's_order": {"agree": 10, "disagree": 4, "too_close_to_tell": 1}}, "PBE0-D3(BJ) against ωB97M-V": {"on_each_member's_sign": {"agree": 6, "disagree": 0}, "on_each_pair's_order": {"agree": 14, "disagree": 0, "too_close_to_tell": 1}, "mean_difference": 0.298, "mean_absolute_difference_as_percent_of_the_mean_size": 20.2, "mean_absolute_difference_in_changes_between_members_as_percent_of_their_mean_size": 9.4}, "r²SCAN-D4 against ωB97M-V": {"on_each_member's_sign": {"agree": 6, "disagree": 0}, "on_each_pair's_order": {"agree": 10, "disagree": 4, "too_close_to_tell": 1}, "mean_difference": 0.945, "mean_absolute_difference_as_percent_of_the_mean_size": 59.5, "mean_absolute_difference_in_changes_between_members_as_percent_of_their_mean_size": 33.7}, "B2GP-PLYP-D3(BJ) against ωB97M-V": {"on_each_member's_sign": {"agree": 6, "disagree": 0}, "on_each_pair's_order": {"agree": 11, "disagree": 3, "too_close_to_tell": 1}, "mean_difference": 1.08, "mean_absolute_difference_as_percent_of_the_mean_size": 68.1, "mean_absolute_difference_in_changes_between_members_as_percent_of_their_mean_size": 59.6}, "CCSD(T) against ωB97M-V": {"on_each_member's_sign": {"agree": 6, "disagree": 0}, "on_each_pair's_order": {"agree": 11, "disagree": 2, "too_close_to_tell": 2}, "mean_difference": 0.598, "mean_absolute_difference_as_percent_of_the_mean_size": 36.8, "mean_absolute_difference_in_changes_between_members_as_percent_of_their_mean_size": 27.5}}}]}